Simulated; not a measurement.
{"formula": "Mo0.25W0.75Se2", "space_group": "P6_3/mmc", "property": "random alloy", "of": {"alloy": "Mo1-xWxSe2", "x": 0.75}, "method": {"name": "r²SCAN+rVV10 on a special quasirandom cell of 108 atoms, at 0 K and without the entropy of mixing; the gap is HSE06's without spin–orbit coupling, self-consistent on one k-point, plus what a dense mesh adds in the end members, and with degenerate band edges averaged", "program": "The DFT code, and icet 4.0 for the arrangement", "known_error": "In our tests on 150 semiconductors to which it gave 1 to 4 eV, HSE06 missed the measured gap by 0.3 eV on average, and was up to about 1 eV too narrow in ionic ones; in 15 alloys, mostly of tetrahedral semiconductors, its bowing was 0.2 eV off on average."}, "notes": ["The distances are means over each shared site's 6 nearest atoms.", "The formation energy is relative to bcc Mo, bcc W and trigonal Se.", "Coordinates of k are in the reciprocal axes of the conventional cell."], "caution": "Some of these results are doubtful; see the notes after them.", "structure": {"cell": {"a": 3.302, "c": 13.136}, "sites": [[{"Mo": 0.25, "W": 0.75}, "2c", "1/3", "2/3", 0.25], ["Se", "4f", "1/3", "2/3", 0.6234]], "relaxed_in": "r²SCAN+rVV10", "starting_structure": "one between the relaxed MoSe2 and WSe2, both begun in the structure of MoSe2, which is a calculated one from the Materials Project"}, "values": {"band_gap_eV": 1.47, "band_gap_with_spin_orbit_eV": 1.42, "gap_type": "indirect", "valence_top_at": "Γ", "conduction_bottom_at": "near k = (0.18, 0.18, 0)", "least_direct_gap_eV": 1.89, "gaps_to_the_conduction_edge_at_other_points_eV": {"K": 1.67}, "bowing_at_this_x_eV": 0.02, "end_members_gaps_in_this_structure_eV": {"MoSe2": 1.39, "WSe2": 1.5}, "mixing_energy_meV_per_atom": -1.0, "interaction_parameter_eV_per_shared_site": -0.016, "formation_energy_eV_per_atom": -0.65, "density_g_per_cm3": 8.56, "volume_Å3_per_atom": 20.67, "volume_above_vegards_law_percent": 0.0, "mean_nearest_neighbour_distances_Å": {"Mo–Se": 2.53, "W–Se": 2.53}}, "ground_state": {"method": "r²SCAN+rVV10", "program": "dft", "energy_above_hull_meV_per_atom": 0}, "notes_on_the_results": {"notes": ["The gap with spin–orbit coupling is HSE06's, less the 0.05 eV that the coupling takes from r²SCAN+rVV10's gap in this cell.", "The structure is the supercell's average, in MoSe2's symmetry, and the atoms lie up to 0.01 Å from its sites. A learned potential took the relaxation's first steps, and DFT finished it.", "Another structure of this formula, one from the Materials Project in space group P-6m2, lies 1 meV per atom above the crystal, which counts as a tie, and has nearly the same volume."]}, "run_times": {"this_property": ["r²SCAN+rVV10 single point, 4 runs (6 atoms): from 15 s (144 k-points) to 26 s (98 k-points, spin-polarised) on 4 vCPUs, summing to 76 s.", "r²SCAN+rVV10 relaxation, 6 runs (6 atoms): from 12 s (98 k-points, 2 steps) to 2.2 min (98 k-points, 12 steps) on 4 vCPUs, summing to 4.8 min.", "r²SCAN+rVV10 relaxation (108 atoms, 2×2×2 k-mesh, 6 steps): 50 min on 16 vCPUs (Intel Xeon).", "r²SCAN+rVV10 single point with band energies, 7 runs (6 atoms): from 7 s (300 k-points, bands at 8 k-points) to 14 s (98 k-points, bands at 70 k-points) on 4 vCPUs, summing to 73 s.", "r²SCAN+rVV10 single point with band energies (108 atoms, 1 k-point, bands at 5 k-points): 10 min on 16 vCPUs (Intel Xeon).", "The learned potential PET-MAD, first guess at the structure, which DFT may not use (6 atoms): 13 s on 4 vCPUs (Intel Xeon).", "The learned potential PET-MAD, relaxations of the shaken end members, with the choice of their supercell (108 atoms): 33 s on 4 vCPUs (Intel Xeon).", "HSE06 single point with band energies, 4 runs (6 atoms, bands at 3 k-points): from 32 s to 64 s (both of those: 128 k-points) on 16 vCPUs, summing to 3.1 min.", "icet and the learned potential PET-MAD, search for a special quasirandom structure, and its relaxation to start DFT from (108 atoms): 31 s on 4 vCPUs (Intel Xeon).", "r²SCAN+rVV10+SOC single point with band energies, 2 runs (6 atoms, 18 k-points, bands at 3 k-points): 32 to 45 s each on 4 vCPUs.", "r²SCAN+rVV10+SOC single point with band energies (108 atoms, 1 k-point, bands at 2 k-points): 23 min on 32 vCPUs (AMD EPYC).", "HSE06 single point with unfolded bands (108 atoms, 1 k-point, bands at 3 k-points): 40 min on 32 vCPUs (AMD EPYC).", "Together these used 51 vCPU-hours.", "Its runs, timed or not, include those on its pure end members."]}}